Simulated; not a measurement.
{"formula": "Sr3Si4", "space_group": "Immm", "property": "Bader charges", "method": {"name": "r²SCAN, with Bader's analysis of the density", "program": "our DFT code", "known_error": "In our tests on over 100 crystals, our DFT code's and VASP's mean charges of an element differed by 0.01 e in the median, and by about 0.3 e at most, in perchlorates, where our DFT code's match a calculation with all the electrons."}, "notes": ["Sites are numbered by element in the order of the structure's list, and are given only where an element's atoms differ by 0.05 e or more.", "A Bader charge is not an oxidation state: in a salt it's usually smaller, and in an alloy it also counts how the atoms share the space.", "Our own script averages the atoms' charges, and gives any maximum of the density on a bond between two like atoms of a non-metal or metalloid to those atoms.", "Electrons between the atoms, as in an electride, count as an atom's unless the density has a maximum there."], "structure": {"cell": {"a": 4.015, "b": 4.796, "c": 18.517}, "sites": [["Sr", "2a", 0, 0, 0], ["Sr", "4j", 0.5, 0, 0.1831], ["Si", "4i", 0, 0, 0.4347], ["Si", "4j", 0.5, 0, 0.3625]], "relaxed_in": "r²SCAN", "starting_structure": "a calculated one from the Alexandria database"}, "values": {"mean_charges_e": {"Sr": 1.28, "Si": -0.96}, "charges_of_unlike_sites_e": {"Sr1": 1.33, "Sr2": 1.26, "Si1": -0.84, "Si2": -1.09}, "mean_basin_volumes_Å3": {"Sr": 20.8, "Si": 29.0}}, "ground_state": {"method": "r²SCAN", "program": "our DFT code", "energy_above_hull_meV_per_atom": 14, "magnetic_order": "none"}, "run_times": {"this_property": ["Our DFT code, r²SCAN single point with Bader charges (7 atoms, 512 k-points): 15 s on 4 vCPUs (AMD EPYC)."]}}